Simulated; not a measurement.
{"reaction": "BiH2(NiPr2) → BiH2 + NiPr2", "what": "Loss of NiPr2 from (diisopropylamido)dihydridobismuth as a radical, in the gas", "ligands": {"NiPr2": "diisopropylamido"}, "about": "Each species is calculated as one uncharged molecule in vacuum, in its lowest form found, whatever its form in a real solid, liquid or vapour. Molecules are chosen to fill series, and some have never been made.", "series": ["Loss of NiPr2 from MH2(NiPr2) as a radical, in the gas", "Loss of X from BiH2X as a radical, in the gas", "Loss of NiPr2 from Bi(NiPr2)Z2 as a radical, in the gas"], "method": {"program": "The DFT code, in Gaussian basis sets, with all electrons and scalar relativity (X2C).", "structures": "Shapes, conformers and spins were searched with the learned potential OrbMol-v2. The lowest few of each spin were then relaxed in PBE0-D3(BJ), which also gave the harmonic vibrations. That used x2c-TZVPPall on C and H, and the energies' basis on other atoms.", "energies": "Single points on those structures, each with a search for lower electronic states, in x2c-TZVPPall (quadruple zeta from K on) with added diffuse functions, and with no counterpoise correction. Open shells are unrestricted, and so is a singlet where that lowers it. Each species has the spin that is lowest in ωB97M-V, which is the main method. ωB97M(2) is a double hybrid.", "CCSD(T)": "On restricted Hartree–Fock orbitals, in x2c-TZVPPall, plus MP2's change on going to x2c-QZVPPall with added diffuse functions. Hf to Hg instead have cc-pwCVTZ-PP and cc-pwCVQZ-PP, with core potentials. The valence is correlated, with any shells just under it, and the rest is frozen. It isn't extrapolated to a complete basis.", "thermal_terms": "An ideal gas at 1 bar, of rigid rotors with PBE0-D3(BJ)'s unscaled harmonic vibrations. The entropy of modes under about 100 cm⁻¹ is damped by Grimme's formula. Only one conformer counts, so entropies and free energies of floppy molecules are rough. All the methods share these terms, and the spin–orbit shift.", "charges_and_bond_orders": "Intrinsic charges and spin populations come from the DFT code's own form of intrinsic atomic orbitals, and bond orders are Wiberg–Mayer indices in similar orbitals.", "spin_orbit_coupling": "Its shift is that of self-consistent two-component PBE0, in a triple-zeta basis with spin–orbit core potentials on heavy atoms. A light degenerate radical has its first-order lowering instead, and a free F, Cl or Br atom has its hydride's shift plus that lowering (an atom's from the DFT code's built-in PBE atom)."}, "check_against_measurements": "This reaction counts as unchecked, as the check had too few cases like it. On 36 measured main-group bond enthalpies (nearly all to H, halogens or alkyls, and none of them to Ga or In), ωB97M-V is off by a mean of 10 kJ/mol (3.1%), and passes the marks that were set beforehand.", "check_of_the_search": "Of 139 random reactions that were searched again, with 2.5 times the effort and other random starts, 0 of 263 species and 2 of 32 saddles came out over 4 kJ/mol lower. The largest fall in a barrier was 41 kJ/mol (13%). The reaction enthalpies moved by a mean of 0.1 kJ/mol (0.04%). That leaves out 1 whose repeat hadn't ended.", "products_less_reactants": {"enthalpy_at_298_K_kJ_per_mol": {"ωB97M-V": 151.7, "PBE0-D3(BJ)": 146.9, "r²SCAN-D4": 131.9, "ωB97M(2)": 162.1, "CCSD(T)": 159.9}, "agreement": "The 5 values agree on its sign. They span 30 kJ/mol, or 20% of ωB97M-V's.", "its_parts_kJ_per_mol": {"ωB97M-V electronic energy": 171.4, "spin–orbit shift": -9.3, "PBE0-D3(BJ) zero-point energy": -14.0, "heating to 298 K": 3.5}, "PBE0-D3(BJ)_entropy_at_298_K_J_per_mol_K": 177, "ωB97M-V_Gibbs_energy_at_1_bar_kJ_per_mol": {"298 K": 99, "500 K": 63, "700 K": 28}, "D3(BJ)_dispersion's_part_of_PBE0's_value_kJ_per_mol": 21.2}, "the_broken_bond_in_PBE0-D3(BJ)": {"ligand": "NiPr2", "distances_Å": {"Bi–N": 2.136}, "bond_order": 0.87, "relaxed_force_constant_N_per_m": 213, "ligand's_intrinsic_charge_e": -0.32, "ligand's_Bader_charge_e": -0.46, "electronic_energy_to_part_the_unrelaxed_fragments_kJ_per_mol": 188, "their_relaxation_afterwards_kJ_per_mol": {"the rest": 0, "the ligand": -22}}, "ceilings_on_the_rate": {"method": "A rough ceiling, as no path was searched: the equilibrium constant, times the rate at which the two products would rejoin if every collision of hard spheres 5 Å across did so, and at most kT/h. A barrier to rejoining, a change of spin or the need to line up makes the real rate lower, perhaps by powers of ten. It's the forward rate alone, in the high-pressure limit, so a small molecule at a reactor's pressure can be far slower, and a surface far faster. The rates aren't checked against measurements, and an error of 10 kJ/mol changes one 8-fold at 300 °C. The methods share their entropies, whose error can be tenfold too, and isn't in the spread.", "200 °C": {"log10_of_the_rate_per_s": {"ωB97M-V": 2.2, "PBE0-D3(BJ)": 2.7, "r²SCAN-D4": 4.4, "ωB97M(2)": 1.0, "CCSD(T)": 1.3}, "spread_across_methods_in_powers_of_ten": 3.3, "in_ωB97M-V": {"set_by": "the products' parting", "ΔH_kJ_per_mol": 150, "log10_of_the_prefactor_of_exp(−ΔH/RT)_per_s": 18.8}}, "300 °C": {"log10_of_the_rate_per_s": {"ωB97M-V": 5.0, "PBE0-D3(BJ)": 5.5, "r²SCAN-D4": 6.8, "ωB97M(2)": 4.1, "CCSD(T)": 4.3}, "spread_across_methods_in_powers_of_ten": 2.8, "in_ωB97M-V": {"set_by": "the products' parting", "ΔH_kJ_per_mol": 149, "log10_of_the_prefactor_of_exp(−ΔH/RT)_per_s": 18.7}}, "400 °C": {"log10_of_the_rate_per_s": {"ωB97M-V": 7.0, "PBE0-D3(BJ)": 7.4, "r²SCAN-D4": 8.6, "ωB97M(2)": 6.2, "CCSD(T)": 6.4}, "spread_across_methods_in_powers_of_ten": 2.3, "in_ωB97M-V": {"set_by": "the products' parting", "ΔH_kJ_per_mol": 148, "log10_of_the_prefactor_of_exp(−ΔH/RT)_per_s": 18.5}}}, "species": [{"species": "BiH2(NiPr2)", "name": "(diisopropylamido)dihydridobismuth", "formula": "C6H16BiN", "spin": "singlet", "starts_relaxed": {"by the learned potential": 32, "by DFT, until clearly higher": 3}, "in_PBE0-D3(BJ)": {"bonds_to_the_centre": [{"ligand": "H", "count": 1, "distances_Å": {"Bi–H": 1.79}, "bond_order": 0.96, "relaxed_force_constant_N_per_m": 193, "ligand's_intrinsic_charge_e": -0.11}, {"ligand": "H", "count": 1, "distances_Å": {"Bi–H": 1.808}, "bond_order": 0.93, "relaxed_force_constant_N_per_m": 177, "ligand's_intrinsic_charge_e": -0.14}, {"ligand": "NiPr2", "count": 1, "distances_Å": {"Bi–N": 2.136}, "bond_order": 0.87, "relaxed_force_constant_N_per_m": 213, "ligand's_intrinsic_charge_e": -0.32}], "angles_degrees": {"H–Bi–H": [89], "H–Bi–N": [91, 97]}, "centre's_charge_e": {"intrinsic": 0.57, "Bader": 1.07}, "dipole_moment_D": 0.79, "highest_filled_level_eV": -5.84, "orbital_gap_eV": 5.29, "zero_point_energy_kJ_per_mol": 543.0, "entropy_at_298_K_J_per_mol_K": 456, "strongest_harmonic_infrared_bands_[cm⁻¹,km/mol]": [[1224, 94], [1745, 270], [1811, 245], [3106, 64], [3119, 93]], "atoms_Å": "Bi 0.000 0.000 0.000; H -0.436 1.732 -0.121; H -0.838 -0.075 1.601; C 3.284 2.379 1.606; C 2.025 1.533 1.775; C 1.907 1.011 3.204; N 1.940 0.512 0.735; C 2.918 -0.568 0.780; C 3.420 -0.884 -0.622; C 2.440 -1.844 1.471; H 3.278 3.213 2.311; H 3.338 2.778 0.593; H 4.191 1.801 1.795; H 1.176 2.201 1.603; H 2.760 0.381 3.467; H 1.881 1.841 3.914; H 0.994 0.427 3.334; H 3.772 -0.192 1.354; H 3.828 0.011 -1.092; H 4.190 -1.659 -0.604; H 2.602 -1.250 -1.251; H 2.052 -1.639 2.469; H 1.645 -2.324 0.890; H 3.252 -2.570 1.560"}}, {"species": "BiH2", "name": "bismuth dihydride", "formula": "H2Bi", "spin": "doublet", "⟨S²⟩_in_ωB97M-V": 0.753, "starts_relaxed": {"by the learned potential": 8, "by DFT, until clearly higher": 3}, "in_PBE0-D3(BJ)": {"bonds_to_the_centre": [{"ligand": "H", "count": 2, "distances_Å": {"Bi–H": 1.788}, "bond_order": 0.99, "relaxed_force_constant_N_per_m": 197, "ligand's_intrinsic_charge_e": -0.09}], "angles_degrees": {"H–Bi–H": [90]}, "centre's_charge_e": {"intrinsic": 0.19, "Bader": 0.57}, "centre's_intrinsic_spin_population": 1.06, "dipole_moment_D": 0.89, "highest_filled_level_eV": -6.08, "orbital_gap_eV": 3.09, "zero_point_energy_kJ_per_mol": 26.5, "entropy_at_298_K_J_per_mol_K": 243, "strongest_harmonic_infrared_bands_[cm⁻¹,km/mol]": [[773, 23], [1827, 461]], "atoms_Å": "Bi 0.000 0.000 0.000; H -1.733 -0.134 -0.418; H 0.311 -1.560 -0.816"}}, {"species": "NiPr2", "name": "diisopropylaminyl radical", "formula": "C6H14N", "smiles": "CC(C)[N]C(C)C", "spin": "doublet", "⟨S²⟩_in_ωB97M-V": 0.754}], "run_times": ["search over shapes, conformers and spins, with the learned potential OrbMol-v2, 3 runs (3 to 24 atoms): 12 to 173 s each on 4 vCPUs (AMD EPYC).", "PBE0-D3(BJ) relaxations and vibrations, in the DFT code, 2 runs (21 to 24 atoms): 71 to 505 s each on 8 vCPUs (AMD EPYC, Intel Xeon).", "single points in four functionals, with PBE0's charges and bond orders, in the DFT code, 2 runs (21 to 24 atoms): 65 to 225 s each on 8 vCPUs (AMD EPYC).", "PBE0-D3(BJ) relaxations and vibrations, in the DFT code (3 atoms): 92 s on 4 vCPUs (AMD EPYC).", "single points in four functionals, with PBE0's charges and bond orders, in the DFT code (3 atoms): 35 s on 4 vCPUs (AMD EPYC).", "PBE0 single points without and with spin–orbit coupling, in the DFT code, 2 runs (21 to 24 atoms): 24 to 93 s each on 8 vCPUs (AMD EPYC).", "CCSD(T) in a triple-zeta basis, and MP2 in a quadruple-zeta one, in the DFT code, 2 runs (21 to 24 atoms): 396 to 586 s each on 32 vCPUs (AMD EPYC).", "PBE0 single points without and with spin–orbit coupling, in the DFT code (3 atoms): 5 s on 4 vCPUs (AMD EPYC).", "CCSD(T) in a triple-zeta basis, and MP2 in a quadruple-zeta one, in the DFT code (3 atoms): 8 s on 4 vCPUs (AMD EPYC).", "CCSD(T) in a triple-zeta basis, and MP2 in a quadruple-zeta one, in the DFT code, in which at least one calculation stopped for want of memory (21 atoms): 104 s on 16 vCPUs (AMD EPYC).", "PBE0-D3(BJ) single points of the two unrelaxed fragments, in the DFT code (21 atoms): 12 s on 8 vCPUs (AMD EPYC)."]}